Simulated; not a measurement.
{"formula": "ZrNbCu", "space_group": "P4/nmm", "property": "optical response and colour of a metal", "method": {"name": "r²SCAN", "program": "dft", "known_error": "In our tests on 21 metals, its reflectance near 633 nm missed the measured one by 4 percentage points in the median, but by 19 to 28 in copper, TiN and AuAl₂, and in an earlier test by 38 in VN."}, "notes": ["The spectrum is that of independent particles, without local fields or spin–orbit coupling. The free electrons' damping isn't calculated, but taken as 0.1 eV. The transitions between bands are smeared by 0.1 eV, and their lifetimes, which would smooth peaks and dips, are left out.", "A reflectance is a flat surface's at normal incidence, and the colour is that of its mirror reflection in daylight. They and ε are means over polarisations. The film is free-standing and has that mean ε, and the sunlight is AM1.5G. The sphere is far smaller than the wavelength, and a value for a range is a mean over photon energy.", "r²SCAN puts the filled d bands of Cu too high, so any transitions from them begin too low, in a true metal by some tenths of an eV.", "The lowest plasmon is taken as the first energy at which ε₁ rises through zero with an ε₂ under 2, or under 5 if that zero is sharp. The strongest peak of energy loss can lie far higher. Over 8 eV ε₁ often grazes zero, so the plasmon can be many eV wide, and another zero could have counted. Its energy hasn't been tested against measurement."], "values": {"unscreened_plasma_energy_of_free_electrons_eV": 5.05, "least_unscreened_plasma_energy_over_polarisations_eV": 3.51, "polarisation_of_plasmon_and_onset": "across c", "lowest_plasmon_eV": 11.67, "interband_onset_eV": null, "reflectance_percent": {"450 nm": 54, "550 nm": 55, "633 nm": 57, "650 nm": 56}, "permittivity_at_633_nm": {"ε1": 2.6, "ε2": 26}, "interband_ε2": {"0.5 eV": 61, "0.75 eV": 35, "1 eV": 31, "1.25 eV": 27, "1.5 eV": 25, "2 eV": 25, "3 eV": 20, "5 eV": 12}, "colour_CIELAB": {"L*": 79, "a*": 0, "b*": 0, "C*": 0}, "sunlight_absorbed_by_an_opaque_piece_percent": 40, "daylight_through_a_10_nm_film_percent": 18, "width_of_hyperbolic_range_eV": 0.0, "absorption_of_a_small_sphere_in_water_um2_per_um3": {"400 to 700 nm": 11, "700 to 1350 nm": 5.0}, "mean_interband_ε2_from_800_to_2500_nm": 34}, "structure": {"origin_choice": 2, "cell": {"a": 3.348, "c": 9.367}, "sites": [["Zr", "2c", 0.25, 0.25, 0.227], ["Nb", "2c", 0.25, 0.25, 0.5797], ["Cu", "2c", 0.25, 0.25, 0.9341]], "relaxed_in": "r²SCAN", "starting_structure": "a calculated one from the Alexandria database"}, "ground_state": {"method": "r²SCAN", "program": "dft", "energy_above_hull_meV_per_atom": 34, "magnetic_order": "none"}, "notes_on_the_results": {"notes": ["The free electrons' plasma energy is 5.05 eV (5.7 across c and 3.5 along c). The plasmon is given for light polarised across c, where the crystal conducts best. That polarisation's ε₁ first rises through zero at 1.47 eV, but with an ε₂ of 25 that is too damped to count as a plasmon. The lowest zero that is sharp, or has little loss, is the plasmon at 11.67 eV.", "For light polarised across c, the ε₂ of the transitions between bands is already over 1 at 0.3 eV, the lowest energy that is looked at, so no onset is given. A clear window, in which it stays under 1 just above the plasmon, is looked for only where the plasmon lies under 5 eV.", "The absorption of a small sphere of it in water has no strong, clear peak between 0.5 and 5 eV, but rises to 43 μm² per μm³ by 5 eV. The sphere's plasmon needs ε₁ near −3.5 and a small ε₂.", "From 0.49 eV to 1.47 eV, ε₁ is negative for one polarisation and positive for another, and that is the widest of several such stretches. But to count as hyperbolic it has to be larger in size than ε₂ in both, and no such range is 0.05 eV wide. Within that stretch it comes nearest at 0.72 eV, where ε is −60 + 42i across c and 20 + 50i along c."]}, "run_times": {"this_property": ["r²SCAN single point with independent-particle optics (6 atoms, 588 k-points, 52 empty bands, k·p interpolation between the k-points): 17 min on 4 vCPUs (AMD EPYC)."]}}